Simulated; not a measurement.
{"formula": "Bi12GeO20", "space_group": "I23", "property": "an insulator's quasiparticle gap, as photoemission measures it", "method": {"name": "G₀W₀, starting from the crystal as relaxed in r²SCAN", "program": "dft", "settings": {"start": "r²SCAN"}, "as_run": ["G₀W₀ from r²SCAN, by the DFT code, on the structure that r²SCAN relaxed in the DFT code, with the screening's full dependence on frequency and without spin–orbit coupling or phonons."], "by_quantity": ["band gap, least direct gap: G₀W₀ from r²SCAN"], "in_general": "One step of many-body perturbation theory corrects a starting functional's band edges for screened exchange and correlation. Excitons, phonons and spin–orbit coupling, which usually lower absorption edges, are left out. Started from r²SCAN it averaged 0.1 eV above 24 simple solids' measured gaps, and started from HSE06 0.3, scattering by 0.2. From r²SCAN, shallow filled d levels left gaps too narrow, by 1.4 eV in CuCl and 0.5 in ZnO, probably partly because our basis is incomplete. The DFT code calculates the quasiparticle levels. Our own scripts extrapolate them in plane waves and k-points, interpolate the corrections onto the crystal's denser bands, and for heavy atoms may estimate spin–orbit coupling from its effect in r²SCAN."}, "notes": ["G₀W₀ from r²SCAN, by the DFT code, on the structure that r²SCAN relaxed in the DFT code, with the screening's full dependence on frequency and without spin–orbit coupling or phonons."], "values": {"band_gap_by_G₀W₀_from_r²SCAN_in_eV": 3.83, "least_direct_gap_by_G₀W₀_from_r²SCAN_in_eV": 4.17, "excess_of_the_least_direct_gap_over_the_band_gap_by_G₀W₀_from_r²SCAN_in_eV": 0.35}, "structure": {"cell": {"a": 10.191}, "sites": [["Bi", "24f", 0.0165, 0.1762, 0.6813], ["Ge", "2a", 0, 0, 0], ["O", "8c", 0.1003, 0.1003, 0.1003], ["O", "8c", 0.3049, 0.3049, 0.3049], ["O", "24f", 0.0127, 0.3663, 0.2515]], "relaxed_in": "r²SCAN", "starting_structure": "a measured one from the Crystallography Open Database"}, "notes_on_the_results": {"notes": ["Band gap by G₀W₀: 3.83 eV, indirect, from Γ to H. The least direct gap is 4.17 eV, at a point near k = (0.6, 0, 0). Here k is in the reciprocal axes of the conventional cell.", "In r²SCAN, G₀W₀'s two edge states lie 2.94 eV apart. With bare exact exchange in place of r²SCAN's exchange and correlation they would lie 10.3 eV apart, so screening takes back 6.5 eV. The quasiparticles' weights Z are 0.76 at the top and 0.82 at the bottom.", "Convergence: 16 k-points, with the screening and the empty bands cut off at 100 eV, give an unconverged 3.39 eV. Extrapolating the mesh, from 8 and 16 points, changes that by 0.00 eV. Extrapolating the basis, by runs with harder PAW files and cutoffs of up to 260 eV on a coarser mesh, and by a remainder that is fitted to higher cutoffs in small cells, changes it by +0.44 eV. The numerical error is about ±0.10 eV, mostly from the basis.", "Spin–orbit coupling narrows r²SCAN's gap by 0.33 eV, and with its effect on each edge G₀W₀ would give about 3.50 eV."], "on_the_method": {"caveats": ["The numerical error is about ±0.10 eV, mostly from the basis."], "uncertainty_of_the_calculation": {"band gap": "0.1 eV"}}}, "run_times": {"this_calculation": ["G₀W₀@r²SCAN quasiparticle energies with their ground state, 4 runs (33 atoms): from 2.9 min (1 k-point, 1,498 bands, 105 eV screening cutoff) to 14 min (16 k-points, 1,359 bands, 100 eV screening cutoff) on 16 vCPUs (AMD EPYC), summing to 34 min.", "G₀W₀@r²SCAN quasiparticle energies with their ground state (33 atoms, 1 k-point, 1,359 bands, 100 eV screening cutoff): 2.8 min on 4 vCPUs (AMD EPYC).", "G₀W₀@r²SCAN quasiparticle energies with their ground state (33 atoms, 1 k-point, 5,243 bands, 260 eV screening cutoff): 9.6 min on 60 vCPUs (Intel Xeon).", "r²SCAN single point with band energies, 2 runs (33 atoms, 3×3×3 k-mesh): 17 s (bands at 2 k-points) and 31 s (bands at 1 k-point) on 4 vCPUs (AMD EPYC).", "r²SCAN+SOC single point with band energies (33 atoms, 3×3×3 k-mesh, with a search for the band edges over many further k-points): 12 min on 16 vCPUs (AMD EPYC).", "Together these used 22 vCPU-hours."]}}